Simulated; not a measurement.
{"formula": "MgWO4", "space_group": "P2/c", "property": "electronic permittivity and Born charges", "method": {"name": "HSE06 perturbation theory, with the ions held, on the structure from r²SCAN", "program": "dft", "known_error": "In our tests of HSE06 on 19 crystals without moments, the electronic permittivity was typically 2% from the measured one, and at worst 35% too low."}, "notes": ["The indices and the reflectance, at normal incidence, hold well below the gap and above the vibrations, and the polarisability is by Clausius and Mossotti's relation. A single permittivity is a mean over directions, and the single index and the reflectance follow from the mean electronic permittivity. The principal indices are listed lowest first, and the birefringence is their spread.", "Tensors have x along a and y in the plane of a and b, and a Born tensor is that of the atom at its site's listed position, with a row for each direction of the field. An element's sites are numbered in the structure's order.", "The structure's stability wasn't tested in HSE06.", "The values leave out spin–orbit coupling.", "The remaining notes are on the crystal's structure and ground state.", "A crystal with this formula and space group has been made, but this one began from another, predicted structure, and needn't have the same arrangement of atoms.", "In a wide-gap oxide of Ti, V, Nb, Ta, Mo or W, the gap in r²SCAN is typically 0 to 15% below the measured edge of absorption, by our tests."], "structure": {"cell": {"a": 5.428, "b": 5.452, "c": 5.526, "beta": 116.69}, "sites": [["Mg", "2e", 0, 0.1315, 0.25], ["W", "2f", 0.5, 0.6497, 0.25], ["O", "4g", 0.222, 0.1359, 0.6739], ["O", "4g", 0.3104, 0.3854, 0.349]], "relaxed_in": "r²SCAN", "starting_structure": "a calculated one from the Alexandria database"}, "values": {"electronic_permittivity": 3.66, "refractive_index": 1.91, "principal_refractive_indices": [1.846, 1.889, 2.002], "birefringence": 0.156, "reflectance_below_the_gap": 0.098, "electronic_polarisability_Å3_per_formula_unit": 8.2, "electronic_permittivity_tensor": [[3.52, 0, -0.24], [0, 3.57, 0], [-0.24, 0, 3.89]], "born_charges_e": [{"site": "Mg", "mean": 2.58, "tensor": [[2.77, 0, 0.64], [0, 2.72, 0], [0.46, 0, 2.26]]}, {"site": "W", "mean": 5.73, "tensor": [[5.35, 0, -0.94], [0, 5.47, 0], [-1.19, 0, 6.37]]}, {"site": "O1", "mean": -1.98, "tensor": [[-2.35, -1.22, -0.46], [-1.4, -2.28, -0.55], [-0.33, -0.35, -1.32]]}, {"site": "O2", "mean": -2.17, "tensor": [[-1.7, -1.0, 0.61], [-0.87, -1.82, 0.5], [0.69, 0.9, -2.99]]}]}, "measured": ["Measured: refractive index 2.016 (at 1064 nm, middle principal value, prisms).", "Measured: refractive index 2.2027 (at 633 nm, greatest principal value, prism coupler)."], "ground_state": {"method": "r²SCAN", "program": "dft", "energy_above_hull_meV_per_atom": 51, "magnetic_order": "none"}, "notes_on_the_results": {"notes": ["The remaining notes are on the crystal's structure and ground state.", "The crystal lies 51 meV per atom above another structure of this formula, a measured one (COD 9013903) in space group P2/c too but 10% smaller in volume."]}, "run_times": {"this_property": ["HSE06 single point (12 atoms, 16 k-points): 12 s on 16 vCPUs (AMD EPYC).", "HSE06 DFPT permittivity and Born charges with their ground state, 2 runs (12 atoms): 3.1 min (16 k-points) and 6.7 min (72 k-points) on 16 vCPUs (AMD EPYC).", "Together these used 2.7 vCPU-hours."]}}